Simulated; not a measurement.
{"formula": "NiCuZn", "space_group": "Imm2", "property": "plasma frequency and Fermi velocity", "method": {"name": "r²SCAN", "program": "The DFT code and BoltzTraP2 26.3.1", "known_error": "In our tests on 28 metals, its plasma frequencies missed the measured ones by 13% in the median and were mostly too high, most of all in the magnets Fe and FeSn, at 1.7 and 2.6 times the measured."}, "notes": ["BoltzTraP2 interpolated the bands from 903 irreducible k-points. The sums over the Fermi surface are at 300 K, without spin–orbit coupling. The plasma frequency is Drude's, unscreened. All electrons are taken to have one mean free path λ, which isn't calculated. Correlations that make electrons heavier are left out."], "structure": {"cell": {"a": 2.596, "b": 3.502, "c": 7.642}, "sites": [["Ni", "2a", 0, 0, 0], ["Cu", "2a", 0, 0, 0.3349], ["Zn", "2a", 0, 0, 0.6639]], "relaxed_in": "r²SCAN", "starting_structure": "a calculated one from the Alexandria database"}, "values": {"plasma_frequency_eV": 6.58, "rms_fermi_velocity_1e5_m_per_s": 7.14, "resistivity_times_mean_free_path_1e-16_ohm_m2": 8.31, "lowest_plasma_frequency_eV": 5.69, "highest_plasma_frequency_eV": 7.22, "resistivity_times_mean_free_path_along_best_axis_1e-16_ohm_m2": 7.38, "resistivity_times_mean_free_path_along_worst_axis_1e-16_ohm_m2": 10.2}, "ground_state": {"method": "r²SCAN", "program": "dft", "energy_above_hull_meV_per_atom": 56, "magnetic_order": "none"}, "notes_on_the_results": {"notes": ["The plasma frequency is 7.22 eV along c, 6.74 along b and 5.69 along a, with a root mean square of 6.58. On their own k-mesh, these sums have 0.38 states per eV and atom at the Fermi level.", "The resistivity times λ is 7.38 × 10⁻¹⁶ Ω m² along c, 7.88 along b and 10.2 along a, with a harmonic mean of 8.31."]}, "run_times": {"this_property": ["r²SCAN single point with band energies, 3 runs (3 atoms, 1,280 k-points): from 13 s (bands at 320 k-points) to 22 s (bands at 903 k-points) on 4 vCPUs (AMD EPYC), summing to 49 s.", "BoltzTraP2, band interpolation and Boltzmann transport, 2 runs (3 atoms, 4 bands): 8 s (322 irreducible k-points) and 10 s (903 irreducible k-points) on 4 vCPUs (AMD EPYC).", "Together these used 4.5 vCPU-minutes."]}}